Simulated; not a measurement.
{"formula": "CaNiGaSi", "space_group": "R3m", "property": "plasma frequency and Fermi velocity", "method": {"name": "r²SCAN", "program": "The DFT code and BoltzTraP2 26.3.1", "known_error": "In our tests on 28 metals, its plasma frequencies missed the measured ones by 13% in the median and were mostly too high, most of all in the magnets Fe and FeSn, at 1.7 and 2.6 times the measured."}, "notes": ["BoltzTraP2 interpolated the bands from 305 irreducible k-points. The sums over the Fermi surface are at 300 K, without spin–orbit coupling. The plasma frequency is Drude's, unscreened. All electrons are taken to have one mean free path λ, which isn't calculated. Correlations that make electrons heavier are left out."], "structure": {"cell": {"a": 3.961, "c": 16.242}, "sites": [["Ca", "3a", 0, 0, 0], ["Ni", "3a", 0, 0, 0.1929], ["Ga", "3a", 0, 0, 0.7964], ["Si", "3a", 0, 0, 0.5412]], "relaxed_in": "r²SCAN", "starting_structure": "a calculated one from the Alexandria database"}, "values": {"plasma_frequency_eV": 4.95, "rms_fermi_velocity_1e5_m_per_s": 6.7, "resistivity_times_mean_free_path_1e-16_ohm_m2": 14.5, "lowest_plasma_frequency_eV": 4.34, "highest_plasma_frequency_eV": 5.23, "resistivity_times_mean_free_path_along_best_axis_1e-16_ohm_m2": 14.0, "resistivity_times_mean_free_path_along_worst_axis_1e-16_ohm_m2": 15.7}, "ground_state": {"method": "r²SCAN", "program": "dft", "energy_above_hull_meV_per_atom": 100, "magnetic_order": "none"}, "notes_on_the_results": {"notes": ["The plasma frequency is 5.23 eV in the ab plane and 4.34 along c, with a root mean square of 4.95. On their own k-mesh, these sums have 0.38 states per eV and atom at the Fermi level.", "The resistivity times λ is 14.0 × 10⁻¹⁶ Ω m² in the ab plane and 15.7 along c, with a harmonic mean of 14.5."]}, "run_times": {"this_property": ["r²SCAN single point with band energies, 3 runs (4 atoms, 700 k-points): from 10 s (bands at 132 k-points) to 33 s (bands at 320 k-points) on 4 vCPUs, summing to 57 s.", "BoltzTraP2, band interpolation and Boltzmann transport, 2 runs (4 atoms, 4 bands): 9 s (132 irreducible k-points) and 10 s (305 irreducible k-points) on 4 vCPUs (AMD EPYC).", "Together these used 5.1 vCPU-minutes."]}}